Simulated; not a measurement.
{"formula": "Cu2WO4", "space_group": "P-1", "property": "point defect", "of": {"defect": "Zn on Cu's site", "site": ["Cu", "2i", 0.2193, 0.7041, 0.4013]}, "method": {"name": "r²SCAN supercell at one k-point, searched from several starting structures in PBEsol, corrected for its size, and set against HSE06's band edges", "program": "VASP 6.6.1, with our DFT code for the band edges and the permittivity, and pydefect 0.10.1 for the correction", "known_error": "Twenty donors' levels were 0.15 eV from measured ones on average, but the seven deeper than 0.1 eV were 0.4 off and the worst 1.4; formation energies were 0.5 eV off for Schottky and Frenkel pairs, nearly all in halides, and a like calculation of neutral oxygen vacancies was 0.8 eV off."}, "notes": ["Charges from +1 to −1 were calculated, in a supercell of 84 atoms whose images lie 10.1 Å apart. There, at one mean-value k-point, away from Γ, VASP relaxed eleven defect structures with PBEsol, and then, with r²SCAN, the best at each charge that the defect held. A relaxation stops, often at its first step in the second functional, once it is predicted to gain under 4 meV more in the first or 8 meV in the second, and that gain is counted. One that runs out of steps may have up to 50 meV left. The size correction (after Kumagai and Oba) uses a static permittivity of 10.8 to 12.5 by axis. Of three sites it is on the one that is lowest at a charge of +1, by 0.44 and 0.51 eV in PBEsol. Its other charges were started only there, and on another site its levels may differ. Of the five sites that Cu has, only three were calculated.", "The remaining notes are on the crystal's structure and ground state.", "r²SCAN binds monovalent Cu in oxides too weakly against divalent Cu and the metal, by about 0.1 eV for each Cu atom in our test against measurement. So it makes Cu₂O unstable against CuO and Cu, though the real one is stable.", "r²SCAN puts Cu's and Ag's filled d levels too high, so such a compound's gap is typically 0.8 to 1.5 eV too narrow, and can close."], "caution": "Some of these results are doubtful; see the notes after them.", "structure": {"cell": {"a": 5.861, "b": 7.89, "c": 8.142, "alpha": 110.19, "beta": 95.1, "gamma": 93}, "sites": [["Cu", "1a", 0, 0, 0], ["Cu", "1b", 0, 0, 0.5], ["Cu", "2i", 0.1283, 0.3617, 0.0481], ["Cu", "2i", 0.143, 0.2423, 0.3368], ["Cu", "2i", 0.2193, 0.7041, 0.4013], ["W", "2i", 0.3475, 0.638, 0.7747], ["W", "2i", 0.4913, 0.072, 0.8201], ["O", "2i", 0.1341, 0.6645, 0.6025], ["O", "2i", 0.1389, 0.5415, 0.8754], ["O", "2i", 0.2493, 0.0652, 0.6696], ["O", "2i", 0.2801, 0.8215, 0.2472], ["O", "2i", 0.2921, 0.9226, 0.9488], ["O", "2i", 0.4196, 0.2871, 0.0086], ["O", "2i", 0.4342, 0.1735, 0.2867], ["O", "2i", 0.489, 0.4536, 0.658]], "relaxed_in": "r²SCAN", "starting_structure": "a calculated one from the Materials Project"}, "values": {"host_band_gap_eV": 2.34, "stable_charges": [1, 0, -1], "transition_levels": [{"charges": "+1/0", "above_valence_band_eV": 1.58, "below_conduction_band_eV": 0.76}, {"charges": "0/-1", "above_valence_band_eV": 2.06, "below_conduction_band_eV": 0.27}], "formation_energy_with_fermi_level_at_valence_band_top_eV": {"+1": 0.16, "0": 1.74, "-1": 3.8}, "formation_energy_with_fermi_level_in_mid_gap_eV": 1.33, "growth_for_these_energies": {"favours_the_defect": "most", "chemical_potentials_from_elements_at_0_K_eV": {"Zn": -2.05, "Cu": 0.0}, "in_equilibrium_with": ["the phases into which the crystal would decompose, in its place", "elemental Cu", "solid ZnWO₄ from the Materials Project"]}, "unpaired_electrons": {"+1": 0, "0": 1, "-1": 0}, "capture_of_a_carrier": {"charge_before": 0, "captures": "hole", "zero_phonon_line_eV": 1.58, "relaxation_energy_eV": 0.25, "mean_phonon_energy_meV": 60, "huang_rhys_factor": null, "classical_barrier_to_nonradiative_capture_eV": 1.8, "emission_peak_if_radiative_eV": 1.33, "emission_width_at_300_K_eV": 0.32}}, "ground_state": {"method": "r²SCAN", "program": "our DFT code", "energy_above_hull_meV_per_atom": 54, "magnetic_order": "none"}, "notes_on_the_results": {"notes": ["Aligned by the mean electrostatic potential, HSE06's valence-band top lies 0.76 eV below r²SCAN's, and its conduction-band bottom 0.28 eV above r²SCAN's, whose gap is 1.29 eV with the supercell's settings. These values leave out spin–orbit coupling, which narrows the ground state's gap by 0.05 eV. Unless it is said below, a deep level stays put while those edges move, so its depth changes by that edge's shift.", "At a charge of +1, it has 3 O at 1.88 to 1.94 Å, where Cu had 3 O at 1.85 to 2.16 Å. At a charge of 0, with one unpaired electron and 49% of the atoms' spin on one W, it has 4 O at 1.97 to 2.39 Å, where Cu had 3 O at 1.85 to 2.16 Å, and lies 0.7 Å off the site. At a charge of −1, it has 3 O at 2.02 to 2.05 Å and 1 Cu at 2.43 Å, where Cu had 3 O at 1.85 to 2.16 Å, and lies 0.7 Å off the site.", "These energies put the crystal 54 meV per atom above its competing phases of other formulas, so it is taken as level with them, which narrows the chemical potentials' range or fixes them.", "At a charge of 0 the defect can capture a hole from the valence-band top, which frees 1.58 eV. The atoms then move, by 6.3 amu^½ Å in mass-weighted distance, and give 0.25 eV to phonons, so the emission peaks at 1.33 eV. Of that relaxation, 0.09 eV is the correction for the cell's size, mostly for the ions' polarisation beyond it. The motion and its forces are only those within the cell. By the forces that set off that motion, the phonons' mean energy is 60 meV, and so the Huang–Rhys factor is 4.1. That makes the band 0.29 eV wide at half its height in the cold, and 0.32 eV at 300 K. The two states' parabolas cross 1.8 eV up, which is the classical barrier to capture without light. Any error in HSE06's gap passes into these energies. Stiff modes rule the phonons' mean energy, and far softer ones the atoms' motion, so that Huang–Rhys factor can't be trusted. In our tests in GaN, this method's emission peaks were 0.15 to 0.9 eV too low.", "O₂ is taken as no richer than at 1000 K and 1 bar, and all else is at 0 K. No growth is in equilibrium with so unstable a crystal. Its own atoms' chemical potentials are on average 0.05 eV higher than those that are used, and one element's may be several times that, which would shift the formation energies, but not the levels.", "The level (0/−1) lies inside r²SCAN's own conduction band, and would leave the gap if it moved with that edge to HSE06's. Only the nearest neighbours are listed, so longer bonds may be left out.", "The remaining notes are on the crystal's structure and ground state.", "Learned potentials relaxed some other structures of this formula and put them higher, and DFT didn't calculate them, so one may still be lower."]}, "run_times": {"this_property": ["Our DFT code, r²SCAN single point (28 atoms, 36 k-points): 11 s on 16 vCPUs (AMD EPYC).", "Our DFT code, HSE06 single point with band energies (28 atoms, 48 k-points, bands at 4 k-points): 4.4 min on 32 vCPUs (AMD EPYC).", "Our DFT code, r²SCAN single point with band energies (28 atoms, 60 k-points, bands at 4 k-points): 11 s on 16 vCPUs (AMD EPYC).", "Our DFT code, r²SCAN DFPT Γ-point phonons, permittivity and Born charges with their ground state (28 atoms, 72 k-points, further k-points of its own for the field's response): 3.0 min on 16 vCPUs (AMD EPYC).", "pydefect, finite-size charge corrections, 14 runs: 2 to 3 s each on 4 vCPUs, summing to 33 s.", "Its runs, timed or not, include those on the perfect crystal, and any on an element, but not those behind its hull of competing phases."]}}